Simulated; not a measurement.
{"formula": "Mg6In5Sn", "space_group": "Cmmm", "property": "optical response and colour of a metal", "method": {"name": "r²SCAN", "program": "dft", "known_error": "In our tests on 21 metals, its reflectance near 633 nm missed the measured one by 4 percentage points in the median, but by 19 to 28 in copper, TiN and AuAl₂, and in an earlier test by 38 in VN."}, "notes": ["The spectrum is that of independent particles, without local fields or spin–orbit coupling. The free electrons' damping isn't calculated, but taken as 0.1 eV. The transitions between bands are smeared by 0.1 eV, and their lifetimes, which would smooth peaks and dips, are left out.", "A reflectance is a flat surface's at normal incidence, and the colour is that of its mirror reflection in daylight. They and ε are means over polarisations. The film is free-standing and has that mean ε, and the sunlight is AM1.5G. The sphere is far smaller than the wavelength, and a value for a range is a mean over photon energy.", "The lowest plasmon is taken as the first energy at which ε₁ rises through zero with an ε₂ under 2, or under 5 if that zero is sharp. The strongest peak of energy loss can lie far higher. Over 8 eV ε₁ often grazes zero, so the plasmon can be many eV wide, and another zero could have counted. Its energy hasn't been tested against measurement."], "values": {"unscreened_plasma_energy_of_free_electrons_eV": 8.45, "least_unscreened_plasma_energy_over_polarisations_eV": 8.0, "polarisation_of_plasmon_and_onset": "none, as they are those of the mean ε", "lowest_plasmon_eV": 11.76, "interband_onset_eV": null, "reflectance_percent": {"450 nm": 81, "550 nm": 83, "633 nm": 79, "650 nm": 78}, "permittivity_at_633_nm": {"ε1": -24, "ε2": 31}, "interband_ε2": {"0.5 eV": 41, "0.75 eV": 13, "1 eV": 36, "1.25 eV": 26, "1.5 eV": 15, "2 eV": 29, "3 eV": 8.7, "5 eV": 1.4}, "plasmonic_quality_−ε1/ε2_at_633_nm": 0.76, "colour_CIELAB": {"L*": 93, "a*": -2, "b*": 0, "C*": 2}, "sunlight_absorbed_by_an_opaque_piece_percent": 17, "daylight_through_a_10_nm_film_percent": 13, "width_of_hyperbolic_range_eV": 0.08, "absorption_of_a_small_sphere_in_water_um2_per_um3": {"400 to 700 nm": 6.3, "700 to 1350 nm": 2.9}, "mean_interband_ε2_from_800_to_2500_nm": 24}, "structure": {"cell": {"a": 4.568, "b": 13.708, "c": 8.746}, "sites": [["Mg", "4k", 0, 0, 0.25], ["Mg", "8n", 0, 0.3335, 0.2485], ["In", "2b", 0.5, 0, 0], ["In", "4i", 0, 0.1661, 0], ["In", "4j", 0, 0.1691, 0.5], ["Sn", "2c", 0.5, 0, 0.5]], "relaxed_in": "r²SCAN", "starting_structure": "a calculated one from the Alexandria database"}, "ground_state": {"method": "r²SCAN", "program": "dft", "energy_above_hull_meV_per_atom": 31, "magnetic_order": "none"}, "notes_on_the_results": {"notes": ["The free electrons' plasma energy is 8.45 eV (8.6 along a, 8.8 along b and 8.0 along c). With the transitions between bands, the lowest plasmon lies at 11.76 eV, where the mean ε₁ rises through zero and ε₂, with the free electrons' part, is 0.09.", "Up to 8 eV, the mean ε₂ of the transitions between bands has local peaks of 42 at 1.1 eV and 31 at 1.9 eV. It is already over 1 at 0.3 eV, the lowest energy that is looked at, so no onset is given. A clear window, in which it stays under 1 just above the plasmon, is looked for only where the plasmon lies under 5 eV.", "At 633 nm, by axis, ε is −35 + 21i along a, −35 + 21i along b and −0.59 + 51i along c. Depending on the polarisation, it reflects 85% along a, 85% along b and 68% along c, a contrast of 17 points.", "Between 0.5 and 5 eV, a small sphere of it in water absorbs with its most prominent peak at 1.53 eV, where its cross-section for each volume is 11 μm² per μm³ and ε is −4.0 + 5.8i for the polarisation that absorbs most. By 5 eV that cross-section has risen further, to 91. The sphere's plasmon needs ε₁ near −3.5 and a small ε₂.", "From 1.64 eV to 1.72 eV the crystal is hyperbolic: ε₁ is negative for one polarisation and positive for another, and in both larger in size than ε₂. The loss matters least at 1.68 eV, where ε is −32 + 28i along a, −32 + 28i along b and 15 + 13i along c. Its lower end is set by the positive ε₁, and just beyond it ε is 7.8 + 8.5i along c. Its upper end is set by the positive ε₁, and just beyond it ε is 20 + 21i along c.", "The remaining notes are on the crystal's structure and ground state.", "The crystal's relaxation began in space group C2/m with 12 atoms in the primitive cell, and ended within 0.03 Å of the higher symmetry of space group Cmmm."]}, "run_times": {"this_property": ["r²SCAN single point with independent-particle optics (12 atoms, 240 k-points, 60-point k-mesh for the optics, 150 bands, k·p interpolation between the k-points): 54 s on 16 vCPUs (AMD EPYC)."]}}